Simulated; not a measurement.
{"formula": "Sc2TaNbC4", "space_group": "P2/m", "property": "orbital make-up of the electronic states", "method": {"name": "r²SCAN, with Löwdin's projections of the states", "program": "our DFT code", "known_error": "In our tests on 61 crystals, our DFT code and VASP agreed within 0.05 eV on a centre and 1 point on a share nine times in ten, but another choice of orbitals often changes a share by 10 to 60% of itself, and typically moves a centre by 0.1 eV, or by 0.3 for an early metal's d and 0.7 for a metal's p."}, "notes": ["Our DFT code projects the states on free atoms' orbitals, made orthogonal by Löwdin's method, and our own script averages over energy, so counts and shares are approximate.", "A shell's centre is the mean energy of the middle 80% of its filled states, over all its element's atoms, and its marks are the means around their 10% and 90% points. Its count includes its share of the bonds, so a formally empty shell has one too.", "Energies are from the Fermi level, and states are counted down to −17 eV. A shell may have gaps between its marks, so its centre is a mean and needn't be a level. Weight in a distant band can pull a mark far out, and the centre too.", "Densities of states are of both spins, and are converged to about 5%, except beside narrow peaks and in dips. Those at the Fermi level are averaged over about 0.1 eV, so beside a steep edge they take in its tail.", "The rest of the states lies in shells that aren't named, such as most elements' outer s, or in no orbital, as between the atoms. Most metals' empty p shells aren't projected on, so their neighbours' counts and shares take in part of that weight.", "The d shell of Sc is wide enough to take in part of the neighbours' states, so its weight in the filled states and at the Fermi level can be too high.", "These states are calculated without spin–orbit coupling, which would split Ta 5d."], "structure": {"cell": {"a": 5.539, "b": 3.198, "c": 5.613, "beta": 109.24}, "sites": [["Sc", "1a", 0, 0, 0], ["Sc", "1e", 0.5, 0.5, 0], ["Ta", "1f", 0, 0.5, 0.5], ["Nb", "1g", 0.5, 0, 0.5], ["C", "2m", 0.2436, 0, 0.7343], ["C", "2n", 0.2538, 0.5, 0.2649]], "relaxed_in": "r²SCAN", "starting_structure": "a calculated one from the Alexandria database"}, "values": {"filled_shells": {"Sc 3d": {"electrons_per_atom": 1.8, "centre_eV": null, "lower_mark_eV": null, "upper_mark_eV": -1.0}, "Ta 5d": {"electrons_per_atom": 3.5, "centre_eV": null, "lower_mark_eV": null, "upper_mark_eV": -1.7}, "Nb 4d": {"electrons_per_atom": 3.8, "centre_eV": null, "lower_mark_eV": null, "upper_mark_eV": -1.6}, "C 2p": {"electrons_per_atom": 3.3, "centre_eV": -2.84, "lower_mark_eV": -4.7, "upper_mark_eV": -1.0}}, "states_at_the_fermi_level_per_eV_per_atom": 0.13, "mean_states_per_eV_per_atom_in_ranges_from_the_fermi_level": {"−1.5 to 0 eV": 0.34, "−0.3 to 0 eV": 0.12, "0 to 0.3 eV": 0.12, "0 to 1.5 eV": 0.23}, "shares_at_the_fermi_level_percent": {"C 2p": 58, "Sc 3d": 16, "Nb 4d": 12, "Ta 5d": 10, "the rest": 3}, "states_at_the_fermi_level_per_eV_per_atom_of_its_element": {"Sc 3d": 0.083, "Ta 5d": 0.1, "Nb 4d": 0.12, "C 2p": 0.15}}, "ground_state": {"method": "r²SCAN", "program": "our DFT code", "energy_above_hull_meV_per_atom": 1, "magnetic_order": "none"}, "notes_on_the_results": {"notes": ["Part of Sc 3d lies far down, among the s bands, which pull its lower mark down to −8.9 eV, and can pull its centre too, which comes out at −2.87 eV, so neither is given as a value.", "Part of Ta 5d lies far down, among the s bands, which pull its lower mark down to −10.3 eV, and can pull its centre too, which comes out at −4.10 eV, so neither is given as a value.", "Part of Nb 4d lies far down, among the s bands, which pull its lower mark down to −9.9 eV, and can pull its centre too, which comes out at −3.96 eV, so neither is given as a value.", "Within 1.5 eV of the Fermi level the density of states, per eV and atom and averaged over about 0.1 eV, is highest (0.57) at −1.40 eV. Within 1.5 eV of the Fermi level it is lowest (0.12) at +0.10 eV."]}, "run_times": {"this_property": ["Our DFT code, r²SCAN single point with density of states (8 atoms, 539 k-points, 3,549-point k-mesh for the density of states): 20 s on 16 vCPUs (AMD EPYC)."]}}